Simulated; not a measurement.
{"material": "amorphous SiO₂/largely crystalline HfO₂ with an oxide layer of 75% Dy and 25% Sn", "family": "dipole layers between amorphous silica and largely crystalline hafnia", "design": {"dopant": "Dy", "codopant": "Sn", "share": 25}, "added_cations_1e14_per_cm2": {"Dy": 5.44, "Sn": 1.81}, "method": "Learned potentials made this structure. NEP89 quenched the two films, and PET-MAD relaxed them, and then, with every mass set to 25 u, melted the middle of the stack at 5000 K, held it at 3200 K for 4.5 ps, cooled it to 1400 K in 9 ps and then to 100 K, and relaxed it. r²SCAN in our DFT code at 500 eV (PAW, Γ point, dipole correction) then relaxed it for up to 12 steps, towards 0.12 eV/Å. Atoms tagged 0 stayed where the potentials put them, and those tagged 2 moved as one body. The undoped stacks' and crystalline oxides' values were calculated beforehand in our DFT code, with the same PAW files. A threshold shift is the vacuum step of a blank, which is the same stack with a layer of HfO₂, less this stack's. The learned potential is poor for open 4f shells, so it melted Y in place of Dy, and only the DFT relaxation tells the two apart. There Dy is trivalent, with its 4f electrons held in the core, so their levels are left out of the gap.", "check_against_measurements": "This method missed its check: for six elements, differences between mean shifts were 0.32 V off, where 0.25 was allowed and predicting no change gives 0.44. That supports a large change's direction, and not its size. The other quantities are unchecked. Measured with Dy alone, in other stacks: about −0.25 V from a 1 nm cap, of which an unknown share reached the interface (Van Elshocht et al., Journal of Vacuum Science and Technology B 27, 209, 2009). No measured shift was compared for Sn.", "limits": "There is no silicon channel, gate metal or fixed charge, and the layer was put at the interface by hand. The potentials have no explicit long-range electrostatics. PET-MAD's energies favour large dipoles more than r²SCAN's do, so it probably exaggerates differences between layers. The slab's free faces can set its gap. The melt's height is fixed by an assumed volume for each oxide, which the added thickness mostly repeats.", "note": "This is one small glass. Its step scatters from glass to glass by 0.6 to 1.2 V, depending on the layer, so only the mean of many is a prediction. A state's shares are as our DFT code divides it among the atoms, and another division would give other shares.", "caution": "Some of these results are doubtful; see the notes after them.", "zero_of_the_shifts": "The blank only adds HfO₂ to HfO₂, which should shift nothing, yet its vacuum step lies 0.26 ± 0.05 V from that of the stack with no layer, for an unknown cause. So the zero of these shifts is unsure by about that much, and those from the blank were mostly more negative than the measured ones. This layer's mean shift is negative from the blank and positive from the stack with no layer, so the calculation doesn't show which way it moves a threshold.", "threshold_shift_of_all_cells_V": {"mean": -0.245, "standard_error": 0.073, "cells": 123, "mean_from_the_stack_with_no_layer": 0.01}, "r2SCAN": {"vacuum_step_hafnia_less_silica_eV": 0.19, "slab_gap_eV": 3.17, "highest_filled_state_shares": {"O": 0.96, "Si": 0.0, "Hf": 0.04, "Dy": 0.0, "Sn": 0.0}, "lowest_empty_state_shares": {"O": 0.56, "Si": 0.02, "Hf": 0.16, "Dy": 0.02, "Sn": 0.24}, "threshold_shift_V": -1.76, "largest_force_left_eV_per_angstrom": 0.086, "dopants": {"Dy": {"effective_coordination_number": 4.9, "oxygen_bond_angstrom": 2.247, "share_of_its_oxygens_on_Si": 0.58, "share_of_its_oxygens_on_Hf": 0.46}, "Sn": {"effective_coordination_number": 5.32, "oxygen_bond_angstrom": 2.055, "share_of_its_oxygens_on_Si": 0.18, "share_of_its_oxygens_on_Hf": 0.91}}, "Si_O_Si_bridges": 41, "oxygens_on_one_Si": 14, "O_O_bonds": 0}, "structure_from_the_learned_potentials": {"cell_angstrom": [10.5, 10.5, 29.0], "elements": "O Si Si O O Si Si O O Si O O O O O O Si Si O O O O O Si O O O O O Si O O Si Si Si O O O O O Si O Si O O Si O Si O O O O O O Si Si Si O Si O Si O O O O O Si Si Si O O O O O O O Hf O O Hf Hf O Hf O Hf O O Hf O O O Hf O O Hf O Hf O O Hf O O O O Hf O O O Hf Hf O O O Hf O Hf O Hf O O O Hf O Hf O Hf O O O Hf O O Hf O O Hf O Hf O O O Hf O O O O O O Dy O Dy Dy Dy O Sn O O Dy O O O O Sn O Dy", "tags": "011101101001001000001100111100000101100011010011010001100011010011011000122121121211212112122221111211222212211222212111211221121211122122112122111111111111111111111", "positions_angstrom": [[3.617, 1.126, 7.229], [1.498, 1.513, 10.672], [7.981, 0.625, 11.688], [8.125, 1.096, 10.099], [2.63, 7.328, 5.403], [6.168, 6.228, 12.118], [1.926, 4.486, 11.276], [6.095, 4.151, 5.64], [9.182, 10.052, 11.889], [1.507, 3.139, 6.026], [9.418, 0.23, 5.857], [1.866, 0.306, 11.68], [2.141, 4.634, 5.787], [0.182, 6.115, 5.849], [5.879, 3.111, 10.111], [10.441, 2.784, 5.693], [6.279, 2.517, 5.83], [1.749, 6.162, 6.179], [7.219, 9.412, 6.708], [8.988, 1.961, 7.78], [4.138, 8.783, 10.557], [3.997, 9.556, 13.746], [2.459, 2.173, 5.129], [8.832, 9.543, 6.809], [5.72, 4.636, 12.297], [1.337, 7.839, 9.652], [9.845, 6.947, 10.919], [5.318, 7.258, 12.998], [9.32, 8.074, 6.413], [2.61, 7.685, 8.498], [4.846, 8.746, 6.17], [6.202, 2.205, 7.429], [6.778, 5.261, 6.63], [0.16, 8.032, 14.665], [9.443, 6.507, 6.785], [0.232, 1.122, 9.739], [1.112, 3.833, 15.072], [1.699, 2.822, 7.62], [9.465, 6.393, 8.416], [7.808, 2.2, 5.378], [9.315, 6.229, 12.345], [5.855, 6.587, 10.588], [3.26, 8.761, 5.946], [1.048, 5.184, 10.05], [5.09, 1.649, 5.113], [9.194, 1.832, 6.155], [2.842, 1.612, 9.723], [4.842, 8.205, 14.234], [9.324, 9.931, 8.308], [7.716, 6.398, 12.454], [3.969, 6.852, 8.812], [2.619, 8.9, 7.424], [6.53, 4.688, 8.13], [9.739, 4.742, 12.582], [4.861, 3.572, 11.312], [3.077, 2.262, 8.256], [6.088, 8.315, 7.076], [6.265, 6.781, 6.585], [0.211, 6.505, 9.578], [2.043, 5.302, 12.627], [3.602, 1.123, 5.599], [3.486, 4.238, 10.794], [8.343, 5.433, 6.286], [1.749, 6.509, 7.786], [4.662, 2.298, 12.276], [6.48, 0.106, 11.953], [5.746, 3.326, 8.507], [9.28, 0.924, 9.005], [5.002, 7.687, 9.786], [5.972, 8.356, 8.708], [3.092, 10.142, 5.096], [4.138, 3.494, 8.357], [9.447, 8.654, 15.573], [0.174, 7.873, 21.881], [0.222, 9.624, 23.835], [0.789, 1.281, 17.802], [1.588, 9.622, 22.36], [3.723, 9.508, 16.405], [4.748, 3.81, 15.07], [6.837, 2.615, 22.379], [2.576, 7.748, 16.654], [5.426, 0.87, 21.89], [7.638, 1.131, 19.114], [1.318, 2.726, 20.228], [9.429, 4.366, 23.471], [0.611, 4.184, 17.996], [8.281, 9.62, 23.901], [9.733, 0.205, 16.794], [0.952, 5.806, 20.089], [7.948, 4.365, 22.092], [8.225, 1.91, 12.686], [6.837, 6.116, 22.379], [3.024, 9.62, 23.895], [8.283, 6.12, 23.901], [1.588, 2.621, 22.358], [3.101, 3.304, 17.723], [0.459, 0.923, 19.784], [4.199, 5.033, 19.48], [6.678, 2.576, 20.198], [6.84, 9.617, 22.374], [5.728, 1.096, 17.989], [8.677, 7.693, 18.532], [5.467, 2.616, 23.851], [5.422, 4.365, 21.892], [1.587, 6.122, 22.36], [2.703, 7.873, 22.076], [0.323, 1.138, 15.241], [7.952, 7.867, 22.087], [9.427, 7.868, 23.47], [6.016, 4.403, 19.684], [6.774, 6.149, 20.264], [5.423, 7.861, 21.892], [8.282, 2.615, 23.904], [9.429, 0.869, 23.47], [5.468, 6.114, 23.851], [2.214, 10.42, 15.188], [0.172, 4.371, 21.879], [2.447, 5.219, 18.642], [2.974, 1.645, 15.778], [6.047, 8.188, 17.788], [0.224, 2.622, 23.836], [4.693, 2.647, 16.673], [5.67, 1.233, 15.369], [4.17, 4.37, 23.473], [5.466, 9.618, 23.842], [10.179, 4.027, 19.82], [6.125, 3.866, 17.625], [2.706, 0.87, 22.074], [9.524, 10.274, 18.81], [4.17, 7.869, 23.473], [9.281, 2.155, 19.927], [1.347, 9.681, 20.239], [6.986, 7.986, 19.493], [2.701, 4.374, 22.077], [0.223, 6.12, 23.837], [5.689, 10.148, 16.611], [0.176, 0.875, 21.879], [4.172, 0.868, 23.471], [2.109, 7.363, 18.514], [7.737, 9.933, 16.844], [7.954, 0.868, 22.084], [7.996, 4.084, 16.95], [3.025, 2.621, 23.887], [3.025, 6.123, 23.892], [1.276, 2.938, 11.454], [6.167, 8.598, 15.127], [1.053, 9.189, 13.882], [7.904, 5.949, 16.257], [2.887, 5.162, 14.645], [8.159, 3.403, 15.017], [0.432, 9.027, 11.737], [9.917, 2.98, 13.789], [4.367, 0.056, 11.801], [7.078, 9.843, 20.135], [1.431, 2.766, 16.695], [3.809, 7.233, 14.996], [1.181, 9.407, 16.556], [0.267, 7.938, 19.564], [1.124, 6.98, 15.393], [2.937, 5.732, 16.795], [8.528, 1.895, 17.333], [8.441, 4.509, 18.874], [7.784, 7.869, 16.526], [9.981, 7.366, 13.322], [6.37, 2.649, 13.856]]}, "structure_after_r2SCAN": {"cell_angstrom": [10.5, 10.5, 29.0], "elements": "O Si Si O O Si Si O O Si O O O O O O Si Si O O O O O Si O O O O O Si O O Si Si Si O O O O O Si O Si O O Si O Si O O O O O O Si Si Si O Si O Si O O O O O Si Si Si O O O O O O O Hf O O Hf Hf O Hf O Hf O O Hf O O O Hf O O Hf O Hf O O Hf O O O O Hf O O O Hf Hf O O O Hf O Hf O Hf O O O Hf O Hf O Hf O O O Hf O O Hf O O Hf O Hf O O O Hf O O O O O O Dy O Dy Dy Dy O Sn O O Dy O O O O Sn O Dy", "tags": "011101101001001000001100111100000101100011010011010001100011010011011000122121121211212112122221111211222212211222212111211221121211122122112122111111111111111111111", "positions_angstrom": [[3.617, 1.126, 7.229], [1.472, 1.486, 10.66], [7.907, 0.56, 11.66], [8.091, 1.094, 10.089], [2.63, 7.328, 5.403], [6.097, 6.186, 12.107], [1.891, 4.459, 11.26], [6.095, 4.151, 5.64], [9.113, 9.987, 11.831], [1.507, 3.139, 6.026], [9.418, 0.23, 5.857], [1.802, 0.272, 11.669], [2.141, 4.634, 5.787], [0.182, 6.115, 5.849], [5.86, 3.095, 10.105], [10.441, 2.784, 5.693], [6.279, 2.517, 5.83], [1.749, 6.162, 6.179], [7.219, 9.412, 6.708], [8.988, 1.961, 7.78], [4.074, 8.781, 10.499], [3.881, 9.474, 13.672], [2.459, 2.173, 5.129], [8.832, 9.543, 6.809], [5.67, 4.593, 12.28], [1.322, 7.818, 9.648], [9.819, 6.904, 10.905], [5.195, 7.165, 12.984], [9.32, 8.074, 6.413], [2.61, 7.685, 8.498], [4.846, 8.746, 6.17], [6.202, 2.205, 7.429], [6.778, 5.261, 6.63], [-0.018, 7.98, 14.67], [9.443, 6.507, 6.785], [0.206, 1.128, 9.722], [0.989, 3.771, 15.039], [1.699, 2.822, 7.62], [9.465, 6.393, 8.416], [7.808, 2.2, 5.378], [9.241, 6.179, 12.313], [5.813, 6.577, 10.58], [3.26, 8.761, 5.946], [1.03, 5.154, 10.021], [5.09, 1.649, 5.113], [9.194, 1.832, 6.155], [2.818, 1.583, 9.705], [4.67, 8.116, 14.198], [9.324, 9.931, 8.308], [7.646, 6.378, 12.418], [3.969, 6.852, 8.812], [2.619, 8.9, 7.424], [6.53, 4.688, 8.13], [9.648, 4.684, 12.534], [4.82, 3.537, 11.296], [3.077, 2.262, 8.256], [6.088, 8.315, 7.076], [6.265, 6.781, 6.585], [0.203, 6.484, 9.577], [1.978, 5.279, 12.605], [3.602, 1.123, 5.599], [3.452, 4.213, 10.775], [8.343, 5.433, 6.286], [1.749, 6.509, 7.786], [4.601, 2.254, 12.238], [6.407, 0.015, 11.863], [5.746, 3.326, 8.507], [9.256, 0.919, 9.011], [4.988, 7.692, 9.779], [5.972, 8.356, 8.708], [3.092, 10.142, 5.096], [4.138, 3.494, 8.357], [9.231, 8.585, 15.529], [-0.058, 7.784, 21.829], [-0.01, 9.535, 23.784], [0.579, 1.22, 17.749], [1.356, 9.533, 22.309], [3.513, 9.449, 16.35], [4.614, 3.729, 15.041], [6.605, 2.526, 22.328], [2.376, 7.684, 16.632], [5.194, 0.781, 21.839], [7.428, 1.056, 19.1], [1.109, 2.642, 20.168], [9.197, 4.278, 23.42], [0.427, 4.124, 17.957], [8.049, 9.531, 23.849], [9.511, 0.156, 16.753], [0.742, 5.731, 20.054], [7.716, 4.276, 22.041], [8.114, 1.814, 12.7], [6.605, 6.028, 22.327], [2.792, 9.531, 23.844], [8.051, 6.031, 23.849], [1.356, 2.532, 22.306], [2.934, 3.257, 17.687], [0.248, 0.84, 19.74], [3.972, 4.991, 19.46], [6.456, 2.491, 20.148], [6.608, 9.528, 22.323], [5.51, 1.026, 17.933], [8.426, 7.63, 18.504], [5.235, 2.527, 23.8], [5.19, 4.276, 21.841], [1.355, 6.033, 22.309], [2.471, 7.784, 22.025], [0.117, 1.093, 15.199], [7.72, 7.778, 22.036], [9.195, 7.78, 23.419], [5.769, 4.323, 19.675], [6.561, 6.054, 20.205], [5.191, 7.772, 21.84], [8.05, 2.526, 23.853], [9.197, 0.78, 23.418], [5.236, 6.025, 23.8], [2.006, 10.381, 15.19], [-0.06, 4.282, 21.828], [2.238, 5.177, 18.612], [2.786, 1.602, 15.76], [5.805, 8.127, 17.752], [-0.008, 2.533, 23.785], [4.522, 2.564, 16.66], [5.489, 1.155, 15.318], [3.938, 4.281, 23.421], [5.234, 9.529, 23.79], [9.984, 3.944, 19.79], [5.92, 3.802, 17.6], [2.474, 0.781, 22.023], [9.311, 10.21, 18.747], [3.938, 7.78, 23.421], [9.073, 2.078, 19.885], [1.115, 9.592, 20.188], [6.724, 7.908, 19.469], [2.469, 4.285, 22.025], [-0.009, 6.031, 23.786], [5.482, 10.07, 16.572], [-0.056, 0.786, 21.827], [3.94, 0.78, 23.42], [1.896, 7.301, 18.484], [7.523, 9.864, 16.798], [7.722, 0.779, 22.033], [7.794, 4.029, 16.946], [2.793, 2.532, 23.836], [2.793, 6.034, 23.841], [1.259, 2.912, 11.427], [5.98, 8.512, 15.103], [0.899, 9.129, 13.888], [7.683, 5.9, 16.231], [2.783, 5.071, 14.647], [8.023, 3.364, 14.992], [0.373, 8.968, 11.746], [9.77, 2.935, 13.8], [4.288, 0.012, 11.802], [6.851, 9.766, 20.082], [1.257, 2.718, 16.683], [3.601, 7.174, 14.941], [0.969, 9.354, 16.525], [0.039, 7.858, 19.531], [0.913, 6.913, 15.411], [2.772, 5.686, 16.771], [8.297, 1.835, 17.301], [8.268, 4.446, 18.828], [7.574, 7.809, 16.518], [9.886, 7.318, 13.288], [6.247, 2.583, 13.87]]}, "notes_on_the_results": {"known_limit": "Where our DFT code holds a lanthanide's 4f shell in the core, it uses pslibrary's PAW files with an added f projector. That projector was set by agreement with VASP, so a repeat in VASP isn't wholly independent. "}, "run_times": ["melt and quench of 2 cells with the learned potential PET-MAD, 64 runs (165 atoms): 2,145 to 5,283 s each on 4 vCPUs (AMD EPYC, Intel Xeon).", "r²SCAN relaxation in our DFT code, 126 runs (165 atoms): 118 to 1,327 s each on 16 vCPUs (AMD EPYC, Intel Xeon).", "HSE06 single point in our DFT code, 4 runs (165 atoms): 868 to 1,175 s each on 16 vCPUs (AMD EPYC, Intel Xeon)."]}